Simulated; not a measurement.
{"formula": "RbTl2PaF8", "space_group": "I-4m2", "property": "effective masses", "method": {"name": "r²SCAN without spin–orbit coupling or phonons, as the bare bands' conductivity masses, averaged over each edge's carriers at 300 K", "program": "The DFT code and BoltzTraP2 26.3.1"}, "notes": ["A carrier's mass is the harmonic mean over directions.", "The distance to the next band is the least at one k-point, among the states within 0.1 eV of the edge.", "A density-of-states mass gives the effective density of states at 300 K, and can lie under the conductivity mass where a band isn't parabolic.", "Values are capped at 50 mₑ. A heavier mass is only rough, and the interpolation's noise can make it far too light.", "In reality an actinide's 5f bands are much changed by spin–orbit coupling and by correlation, which are left out, so the figures for any edge that is made of them are only a rough guide.", "Coordinates of k are in the reciprocal axes of the conventional cell.", "The remaining notes are on the crystal's structure and ground state.", "Few compounds of Pa have been made, so a missing competing phase is likelier than usual.", "Where empty 5f levels set the gap, that in r²SCAN can be far narrower than a hybrid functional's, and we haven't tested it against measurement.", "With spin–orbit coupling a gap in r²SCAN is usually too narrow, so it needn't be nearer the real one than the gap without."], "caution": "Some of these results are doubtful; see the notes after them.", "structure": {"cell": {"a": 6.168, "c": 12.21}, "sites": [["Rb", "2a", 0, 0, 0], ["Tl", "2b", 0, 0, 0.5], ["Tl", "2c", 0, 0.5, 0.25], ["Pa", "2d", 0, 0.5, 0.75], ["F", "16j", 0.2075, 0.2925, 0.855]], "relaxed_in": "r²SCAN", "starting_structure": "a calculated one from the Alexandria database"}, "values": {"electron_mass_mₑ": "over 50", "electron_masses_by_direction_mₑ": {"in the ab plane": 42, "along c": "over 50"}, "electron_density_of_states_mass_mₑ": 44, "effective_density_of_conduction_states_at_300_K_per_cm3": 7.4e+21, "conduction_bottom_at": "Γ", "distance_to_the_next_conduction_band_eV": 0.0, "hole_mass_mₑ": 3.9, "hole_masses_by_direction_mₑ": {"in the ab plane": 2.6, "along c": "over 50"}, "hole_density_of_states_mass_mₑ": 9.4, "effective_density_of_valence_states_at_300_K_per_cm3": 7.2e+20, "valence_top_at": "zone-boundary point k = (0.5, 0.5, 0.5)", "distance_to_the_next_valence_band_eV": 0.0}, "ground_state": {"method": "r²SCAN", "program": "dft", "energy_above_hull_meV_per_atom": 5, "magnetic_order": "none"}, "notes_on_the_results": {"notes": ["Electrons, whose edge lies at Γ: 42.0 mₑ in the ab plane and 180 along c, with a harmonic mean of 56. Their density-of-states mass, with all bands and valleys, is 44.2 mₑ. Two bands meet at the edge, to within 5 meV.", "Holes, whose edge lies at the zone-boundary point k = (0.5, 0.5, 0.5): 2.62 mₑ in the ab plane and 130 along c, with a harmonic mean of 3.89. Their density-of-states mass, with all bands and valleys, is 9.35 mₑ. At the edge's own wavevector, the next band lies 0.01 eV lower. Among the states within 0.1 eV of the edge, that vertical distance falls to zero.", "HSE06 puts the valence top near k = (0.49, 0.49, 0), so the holes' masses may differ from these."], "on_the_method": {"known_error": "We have no test on bands as narrow as its electrons' and holes', whose masses depend strongly on the functional, and whose real carriers often hop as small polarons."}}, "run_times": {"this_property": ["r²SCAN single point with band energies, 2 runs (12 atoms, 36 k-points): 8 s (bands at 2 k-points) and 17 s (bands at 30 k-points) on 4 vCPUs (Intel Xeon).", "r²SCAN single point with band energies, 4 runs (12 atoms, 36 k-points): from 11 s (bands at 90 k-points) to 37 s (bands at 320 k-points) on 16 vCPUs (Intel Xeon), summing to 77 s.", "BoltzTraP2, band interpolation and Boltzmann transport (12 atoms, 8 bands, 226 irreducible k-points): 5 s on 4 vCPUs (AMD EPYC).", "Together these used 23 vCPU-minutes."]}}